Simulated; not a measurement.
{"formula": "BaSrAuI", "space_group": "R3m", "property": "relaxed structure and formation energy", "method": {"name": "r²SCAN+rVV10", "program": "dft"}, "notes": ["A learned potential took the relaxation's first steps, and DFT finished it. No distortion of lower symmetry was looked for, except any that an order of spins or orbitals brings, so the crystal may be unstable against one.", "The values with spin–orbit coupling rest on a further run, with no atom moved. All the others leave it out. The states at the Fermi level that it has with the coupling are averaged over about 0.1 eV.", "The hull is built from a list of measured and predicted phases of these elements, in the same method. Most of those were relaxed by a learned potential and then loosely by DFT, which in a few left the potential's cell as it was.", "In our tests the cohesive energies of 22 transition metals missed by 0.4 eV per atom on average, and a compound carries its elements' errors in proportion.", "The formation energy is relative to bcc Ba, fcc Sr (ferromagnetic in r²SCAN+rVV10, unlike the real metal; the moments lower that metal by about 8 meV per Sr atom), fcc Au and solid I₂.", "Our list of phases has no other structure of this formula, so none was compared.", "With spin–orbit coupling a gap in r²SCAN+rVV10 is usually too narrow, so it needn't be nearer the real one than the gap without."], "caution": "Some of these results are doubtful; see the notes after them.", "structure": {"cell": {"a": 4.559, "c": 25.692}, "sites": [["Ba", "3a", 0, 0, 0], ["Sr", "3a", 0, 0, 0.1968], ["Au", "3a", 0, 0, 0.596], ["I", "3a", 0, 0, 0.4331]], "relaxed_in": "r²SCAN+rVV10", "before_relaxation": {"source": "a calculated one from the Alexandria database", "space_group": "R3m", "cell": {"a": 4.658, "c": 25.993}, "sites": [["Ba", "3a", 0, 0, 0], ["Sr", "3a", 0, 0, 0.1979], ["Au", "3a", 0, 0, 0.596], ["I", "3a", 0, 0, 0.433]]}}, "values": {"formation_energy_eV_per_atom": -1.166, "energy_above_hull_meV_per_atom": 35, "cohesive_energy_eV_per_atom": 3.53, "band_gap_eV": 0.11, "gap_is_direct": false, "least_direct_gap_eV": 0.18, "density_g_per_cm3": 5.91, "volume_Å3_per_atom": 38.53, "magnetic_order": "none", "formation_energy_with_spin_orbit_eV_per_atom": -1.162, "band_gap_with_spin_orbit_eV": 0.0, "states_at_fermi_level_with_spin_orbit_per_eV_per_atom": 0.04, "dimensions_of_bonding": 3, "is_polar": true, "nearest_neighbours_Å": {"Sr–Au": 3.13, "Ba–Au": 3.2, "Sr–I": 3.63}, "neighbours": {"Ba": "3 Au at 3.20 Å and 3 I at 3.67 Å", "Sr": "3 Au at 3.13 Å and 3 I at 3.63 Å", "Au": "3 Sr at 3.13 Å and 3 Ba at 3.20 Å", "I": "3 Sr at 3.63 Å and 3 Ba at 3.67 Å [ISr₃Ba₃ trigonal prism]"}, "lowest_mixture_of_other_formulas": [{"formula": "Sr3Au2", "space_group": "R-3", "share_of_atoms": 0.417, "formation_energy_eV_per_atom": -0.659, "structure_is_from": "the Materials Project"}, {"formula": "Ba2AuI", "space_group": "R-3m", "share_of_atoms": 0.333, "formation_energy_eV_per_atom": -1.208, "structure_is_from": "OQMD"}, {"formula": "BaI2", "space_group": "Pnma", "share_of_atoms": 0.25, "formation_energy_eV_per_atom": -2.096, "structure_is_from": "the Materials Project"}], "energy_above_that_mixture_meV_per_atom": 35}, "notes_on_the_results": {"notes": ["With a gap as narrow as this crystal's, r²SCAN+rVV10 can put the wrong valley lowest, as it does in Ge.", "Through its 3 I, Ba shares a face with 1 Sr, and corners with 6 Ba (Ba–I–Ba 77°) and 6 Sr. Through its 3 I, Sr shares a face with 1 Ba, and corners with 6 Ba and 6 Sr (Sr–I–Sr 78°). That count leaves out Au.", "No moments survive from a start with parallel spins.", "The band gap is indirect, from a point near k = (0.34, 0.32, 0.31) to a point near k = (0.18, 0.18, 1.5). The least direct gap lies at a point near k = (0.18, 0.18, 1.5). Here k is in the reciprocal axes of the conventional cell.", "With spin–orbit coupling it has no gap, as the valence and conduction bands touch.", "In r²SCAN+rVV10, a gap as narrow as this crystal's is often half the real one, or less."], "on_the_method": {"known_error": "On compounds with a large volume per atom in our tests, it missed measured formation enthalpies by 0.06 eV per atom and volumes by 1.7% on average. Its competing phases and elements may have used any of our builds. Put on one zero, their energies agreed within 0.13 meV per atom in nine of ten, but about one magnetic run in fifty ended in another state."}}, "run_times": {"relaxation_and_ground_state": ["The learned potential PET-MAD, first guess at the structure, which DFT may not use (4 atoms): 12 s on 4 vCPUs (Intel Xeon).", "r²SCAN+rVV10 single point, 5 runs (4 atoms): from 8 s (100 k-points, light settings) to 21 s (256 k-points) on 4 vCPUs (Intel Xeon), summing to 67 s.", "r²SCAN+rVV10 relaxation, 2 runs (4 atoms): 27 s (196 k-points, 6 steps) and 28 s (256 k-points, 5 steps) on 4 vCPUs (Intel Xeon).", "r²SCAN+rVV10 single point with band energies, 4 runs (4 atoms, 196 k-points): from 14 s (bands at 1 k-point) to 35 s (bands at 99 k-points) on 4 vCPUs (Intel Xeon), summing to 97 s.", "r²SCAN+rVV10+SOC single point with band energies (4 atoms, 100 k-points, bands at 10 k-points): 26 s on 4 vCPUs (Intel Xeon).", "r²SCAN+rVV10+SOC single point with density of states (4 atoms, 1,323 k-points): 2.3 min on 16 vCPUs (Intel Xeon).", "Together these used 53 vCPU-minutes."]}}